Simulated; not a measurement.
{"formula": "MnRhAs2", "space_group": "Pmn2_1", "property": "magnetocrystalline anisotropy and orbital moments", "method": {"name": "r²SCAN with spin–orbit coupling, in the projected form, by second variation, summed by tetrahedra, without the spins' canting", "program": "dft", "known_error": "On 20 ferromagnetic metals in our tests, given their measured structures and orders, it had the measured easy direction for 16 and the anisotropy constant within a factor of two for 10, but another order can reverse its sign. r²SCAN has no unique form for spins that can tilt. On 60 random magnets with small cells, in the DFT code but with smearing, older PAW data and coarser k-meshes, the spin–orbit part in its multicollinear form, which we trust less, differed from the projected form's by a median of 21%, and had the other sign for 6."}, "notes": ["The anisotropy field is 2K/M, the magnetic hardness is √(K/μ₀M²), and the bound on the energy product is for a coercivity as large as that field.", "The anisotropy is for 0 K, and includes the dipolar energy. We haven't tested the orbital moments against measurements.", "An element's sites are numbered as they come in the structure.", "The remaining notes are on the crystal's structure and ground state.", "r²SCAN can give a metal moments that are too large, or that the real one lacks, and can choose the wrong order."], "structure": {"cell": {"a": 3.707, "b": 5.605, "c": 6.25}, "sites": [["Mn", "2a", 0, 0.2395, 0], ["Rh", "2a", 0, 0.7483, 0.084], ["As", "2a", 0, 0.0555, 0.3751], ["As", "2a", 0, 0.5359, 0.7092]], "relaxed_in": "r²SCAN", "starting_structure": "a calculated one from the Open Quantum Materials Database"}, "values": {"anisotropy_constant_MJ_per_m3": 0.29, "anisotropy_energy_meV_per_magnetic_atom": 0.12, "easy_axis": "a", "hard_axis": "b", "direction_is_clear_of_the_k_point_error": true, "anisotropy_field_T": 1.2, "magnetic_hardness_parameter": 0.98, "bound_on_the_energy_product_kJ_per_m3": 76, "spin_magnetisation_T": 0.62, "orbital_moments_μB": {"spins along a": {"Mn": 0.015, "As1": 0.004, "As2": 0.003}, "spins along c": {"Mn": 0.018, "As1": 0.002, "As2": 0.002}}}, "ground_state": {"method": "r²SCAN", "program": "dft", "energy_above_hull_meV_per_atom": 56, "magnetic_order": "ferromagnetic"}, "notes_on_the_results": {"notes": ["Spin–orbit coupling is added to the collinear state by second variation. In r²SCAN the spin moments within atomic spheres are Mn 3.55, As1 −0.13, As2 −0.08 μB.", "The easiest direction is a. Spins along c cost 0.117 meV per magnetic atom more, and along b, the hardest, 0.369. The barrier between the first two is K = 0.289 MJ/m³, to within about 0.053 from the k-points and how they are summed.", "In meV per magnetic atom, the energy along c less that along a is made of +0.085 from spin–orbit coupling in second variation with smearing, +0.013 from removing the smearing and +0.019 from the dipolar fields between the atoms (without a sample's shape). Half the change in each element's spin–orbit energy is Mn +0.030, Rh +0.137, As −0.083. That splits what two elements cause together equally between them, and would add up to the first part if second order were exact.", "Orbital moments are means over a site's atoms, projected on orthogonalised (Löwdin) atomic orbitals, in second variation, and positive where parallel to the atom's spin.", "The dipolar part is summed over the spin density of the run without spin–orbit coupling. It leaves out each atom's field on itself, taking an atom to be all the points that lie nearest to it. With touching spheres as the atoms, it would be +0.020 meV per magnetic atom, in place of +0.019.", "In its projected form, r²SCAN sees the spin density only along the direction that is being tested, so a tilt of the spins away from that direction has no exchange field. Symmetry lets the spins cant when they lie along some of these directions. The projected form leaves out the energy of that canting, which can exceed the whole anisotropy, and reverse its sign.", "The finest k-mesh has 9,450 points. The directions' energies are summed on it by tetrahedra, which have no smearing but converge more slowly with the k-mesh. The density, the spin and orbital moments and the elements' shares have a Gaussian smearing of 0.1 eV. The PAW data and the cutoff, of 528 eV, are the defaults of the DFT code."]}, "run_times": {"this_property": ["r²SCAN single point (8 atoms, 350 k-points, spin-polarised): 35 s on 4 vCPUs (Intel Xeon).", "NumPy and SciPy, dipolar sum over the spin density: 4 s on 4 vCPUs (Intel Xeon).", "r²SCAN single point with force-theorem magnetic anisotropy, continued from the converged state, 2 runs (8 atoms, 350 k-points, spin-polarised): 6.1 min (2,800-point k-mesh for the non-self-consistent bands) and 12 min (9,450-point k-mesh for the non-self-consistent bands) on 4 vCPUs (Intel Xeon).", "Together these used 76 vCPU-minutes."]}}